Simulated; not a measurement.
{"formula": "Sn2SbSe", "space_group": "P4mm", "property": "Mössbauer parameters", "of": {"nucleus": "119Sn"}, "method": {"name": "r²SCAN+rVV10", "program": "dft", "known_error": "In our tests its isomer shifts missed 27 measured ones by 0.12 mm/s on average, and its splittings were typically a quarter off, and too large for tin(II)."}, "notes": ["The parameters are for atoms at rest. Velocities are for the γ ray of 23.87 keV. The splitting has the sign of eQVzz, for the excited level's tabulated quadrupole moment Q of −132 mb (Stone, IAEA, INDC(NDS)-0833, 2021). A site's number counts its element's sites in the structure's order.", "The isomer shift is against CaSnO₃ or SnO₂, from the density at the nucleus by a straight line that is fitted to the measured shifts of 27 sites. How well it ranks similar crystals hasn't been tested.", "Spin–orbit coupling is left out, which can move the gradients at and beside Sn and Sb. In our tests it moved some heavy elements' by next to nothing, and Bi's in Bi₂Se₃ by over half."], "values": {"sites": {"Sn1": {"isomer_shift_mm_per_s": 3.41, "quadrupole_splitting_mm_per_s": 1.43, "Vzz_1e21_V_per_m2": -17.2, "asymmetry": 0, "Vzz_axis": "along c (towards a neighbouring Sb)"}, "Sn2": {"isomer_shift_mm_per_s": 2.62, "quadrupole_splitting_mm_per_s": -1.1, "Vzz_1e21_V_per_m2": 13.3, "asymmetry": 0, "Vzz_axis": "along c (towards a neighbouring Se)"}}, "mean_isomer_shift_mm_per_s": 3.01}, "structure": {"cell": {"a": 4.228, "c": 6.308}, "sites": [["Sn", "1a", 0, 0, 0], ["Sn", "1b", 0.5, 0.5, 0.4575], ["Sb", "1a", 0, 0, 0.5203], ["Se", "1b", 0.5, 0.5, 0.0244]], "relaxed_in": "r²SCAN+rVV10", "starting_structure": "a calculated one from the Alexandria database"}, "ground_state": {"method": "r²SCAN+rVV10", "program": "dft", "energy_above_hull_meV_per_atom": 36, "magnetic_order": "none"}, "notes_on_the_results": {"notes": ["By Löwdin's projections, Sn1's valence shell holds 1.83 s and 1.92 p electrons, of which the p orbital along the axis of Vzz holds 0.77 electrons, and the two across it 0.57 each on average; Sn2's valence shell holds 1.62 s and 2.22 p electrons, of which the p orbital along the axis of Vzz holds 0.62 electrons, and the two across it 0.80 each on average. These counts move charge from anions to cations, so they compare only between sites with like neighbours, and to about 0.03 electron. In our tests an imbalance of under 0.2 electron followed the gradient poorly. In a few test crystals an s electron was worth about +3.6 mm/s of shift, and a p electron −0.4."]}, "run_times": {"this_property": ["r²SCAN+rVV10 single point with electric field gradients, 2 runs (4 atoms): 14 s (3,528 k-points) and 24 s (8,664 k-points) on 16 vCPUs (AMD EPYC).", "r²SCAN+rVV10 single point (4 atoms, 1,792 k-points): 31 s on 4 vCPUs (AMD EPYC).", "Together these used 12 vCPU-minutes."]}}